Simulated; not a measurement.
{"formula": "Sb3Se4", "space_group": "C2/m", "property": "relaxed structure and formation energy", "method": {"name": "r²SCAN+rVV10", "program": "dft"}, "notes": ["The values with spin–orbit coupling rest on a further run, with no atom moved. All the others leave it out.", "The hull is built from a list of measured and predicted phases of these elements, in the same method. Most of those were relaxed by a learned potential and then loosely by DFT, which in a few left the potential's cell as it was.", "The states at the Fermi level are averaged over about 0.1 eV.", "A label such as Sb1 counts that element's sites, in the structure's order.", "The formation energy is relative to rhombohedral Sb and trigonal Se."], "structure": {"cell": {"a": 15.814, "b": 3.925, "c": 7.082, "beta": 112.61}, "sites": [["Sb", "2a", 0, 0, 0], ["Sb", "4i", 0.2578, 0, 0.2672], ["Se", "4i", 0.1356, 0, 0.4671], ["Se", "4i", 0.3779, 0, 0.0343]], "relaxed_in": "r²SCAN+rVV10", "before_relaxation": {"source": "a calculated one from the Alexandria database", "space_group": "C2/m", "cell": {"a": 15.895, "b": 3.996, "c": 7.28, "beta": 113.63}, "sites": [["Sb", "2a", 0, 0, 0], ["Sb", "4i", 0.2566, 0, 0.2702], ["Se", "4i", 0.1357, 0, 0.4598], ["Se", "4i", 0.3755, 0, 0.0257]]}}, "values": {"formation_energy_eV_per_atom": -0.138, "energy_above_hull_meV_per_atom": 137, "cohesive_energy_eV_per_atom": 2.88, "band_gap_eV": 0.0, "states_at_fermi_level_per_eV_per_atom": 0.27, "unenhanced_sommerfeld_coefficient_mJ_per_K2_per_mol_of_atoms": 0.64, "density_g_per_cm3": 5.57, "volume_Å3_per_atom": 28.99, "magnetic_order": "none", "formation_energy_with_spin_orbit_eV_per_atom": -0.132, "band_gap_with_spin_orbit_eV": 0.0, "states_at_fermi_level_with_spin_orbit_per_eV_per_atom": 0.29, "dimensions_of_bonding": 3, "is_polar": false, "nearest_neighbours_Å": {"Sb–Se": 2.79}, "neighbours": {"Sb1": "6 Se (4 at 2.83 and 2 at 3.18 Å)", "Sb2": "6 Se at 2.79 to 3.08 Å [SbSe₆ octahedron, uneven bonds, angles 79 to 96°]", "Se1": "4 Sb (2 at 2.79, 1 at 2.80 and 1 at 3.18 Å)", "Se2": "5 Sb (2 at 2.83, 1 at 2.96 and 2 at 3.08 Å)"}, "shortest_distances_of_other_pairs_Å": {"Sb–Sb": 3.78}, "lowest_mixture_of_other_formulas": [{"formula": "Sb2Se3", "space_group": "Pnma", "share_of_atoms": 0.952, "formation_energy_eV_per_atom": -0.289, "structure_is_from": "the Materials Project"}, {"formula": "Sb", "share_of_atoms": 0.048}], "energy_above_that_mixture_meV_per_atom": 137}, "notes_on_the_results": {"notes": ["DFT reaches this structure both by itself and after a learned potential has taken the relaxation's first steps. No distortion of lower symmetry was looked for, except any that an order of spins or orbitals brings, so the crystal may be unstable against one.", "Through its 6 Se, Sb1 shares faces with 2 Sb, edges with 2 Sb, and corners with 12 Sb (Sb–Se–Sb 131 to 134°). Through its 6 Se, Sb2 shares a face with 1 Sb, edges with 6 Sb, and corners with 6 Sb (Sb–Se–Sb 131 to 134°).", "Another structure of this formula, one built by analogy with a form of Bi₃Se₄, in space group R-3m, whose strongest bonds, judged by their lengths, form layers, lies 33 meV per atom below the crystal. That structure has a formation energy of −0.171 eV per atom and 27.2 Å³ per atom, and is listed with 7 atoms in its primitive cell. On its own mesh of k-points, that structure's gap is zero in r²SCAN+rVV10.", "No lower state came from starting with parallel or opposed spins."], "on_the_method": {"known_error": "On compounds with a large volume per atom in our tests, it missed measured formation enthalpies by 0.06 eV per atom and volumes by 1.7% on average. Its competing phases and elements may have used any of our builds. Put on one zero, their energies agreed within 0.13 meV per atom in nine of ten, but about one magnetic run in fifty ended in another state."}}, "run_times": {"relaxation_and_ground_state": ["The learned potential PET-MAD, first guess at the structure, which DFT may not use (7 atoms): 14 s on 4 vCPUs (AMD EPYC).", "r²SCAN+rVV10 single point, 6 runs (7 atoms): from 9 s (192 k-points, light settings) to 18 s (48 k-points, spin-polarised) on 4 vCPUs (AMD EPYC), summing to 70 s.", "r²SCAN+rVV10 single point, 6 runs (spin-polarised, light settings): from 6 s (7 atoms, 160 k-points) to 45 s (14 atoms, 120 k-points) on 16 vCPUs, summing to 90 s.", "r²SCAN+rVV10 relaxation, 6 runs (7 atoms): from 10 s (80 k-points, 7 steps) to 39 s (450 k-points, 10 steps) on 16 vCPUs (AMD EPYC), summing to 2.4 min.", "r²SCAN+rVV10 single point with band energies (7 atoms, 240 k-points, bands at 296 k-points): 11 s on 16 vCPUs (AMD EPYC).", "r²SCAN+rVV10 single point with density of states (7 atoms, 96 k-points, 768-point k-mesh for the density of states): 11 s on 16 vCPUs (AMD EPYC).", "r²SCAN+rVV10+SOC single point with density of states (7 atoms, 96 k-points, 768-point k-mesh for the density of states): 32 s on 16 vCPUs (AMD EPYC).", "Together these used 83 vCPU-minutes."]}}